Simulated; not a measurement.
{"conductor": "Rh (fcc)", "grain_boundary": "asymmetric 52.2° boundary (3 -4 0)/(2 -11 10) (Σ75)", "guest": "O", "series": ["O at the asymmetric 52.2° boundary (3 -4 0)/(2 -11 10) (Σ75) of Rh (fcc)", "5.54 guests per nm² at the asymmetric 52.2° boundary (3 -4 0)/(2 -11 10) (Σ75) of Rh (fcc)"], "method_of_the_energies": "Plane-wave PAW DFT in our DFT code, at 0 K, without vibrations or spin–orbit coupling. The periodic cell has 244 atoms, and two boundaries about 15 Å apart, which an inversion makes alike. r²SCAN relaxed its atoms (to 0.015 eV/Å, on a coarser mesh, and without the program's test for saddles) and its third vector. The energies are single points on a mesh of 20 k-points in the whole zone, in a single layer along the normal, with a Gaussian smearing of 0.15 eV extrapolated to none, and with the search for lower electronic states on. Those in PBEsol and RPBE are on r²SCAN's structures, scaled evenly to each method's own bulk volume. The plane waves fade out smoothly around 540 eV in r²SCAN, 510 eV in PBEsol and 510 eV in RPBE. The segregation energy is the mean cost of moving a guest to the boundary from the perfect crystal, so a negative one favours the boundary. In the perfect crystal the guest has the lowest of 3 forms that r²SCAN relaxed, in holes that a learned potential proposed or in an atom's place. That cell is fixed, and has 144 sites and 72 k-points. Any of the host's atoms that are gained or lost count at the bulk's energy. The clean boundary has the same cutoffs and k-points.", "method_of_the_resistance": "Landauer transmission at zero bias between two semi-infinite perfect crystals, from plane-wave PAW DFT in our DFT code, in r²SCAN, PBEsol and LAK (the meta-GGA of Lebeda, Aschebrock and Kümmel), all on one structure. The junction's potential comes from a slab of 357 atoms, with about 15 Å or more of each crystal, k-points that span 38 Å or more, a Gaussian smearing of 0.1 eV and no search for lower electronic states. Each crystal's potential comes from a bulk run of its own. The plane waves fade out smoothly around 540 eV in r²SCAN, 510 eV in PBEsol and 570 eV in LAK. The conductance per area, G, is averaged over the electrons' energies at 300 K, with the atoms at rest, and is summed over 52 inequivalent k-points in r²SCAN, on a fixed mesh of 10×10. With G₁ and G₂ the perfect crystals' ballistic conductances, the specific resistance is 1/G − (1/G₁ + 1/G₂)/2, a formula that takes the arriving electrons' directions to be randomised. 1 fΩ m² is 10⁻¹⁵ Ω m². The junction is one boundary of the periodic cell, cut midway to the next on each side, and not relaxed again. The program's second, refined self-consistent run was left out.", "structure_found_by": "The clean boundary is the lowest that r²SCAN relaxed after a search on learned potentials. Each of its repeats was given 6 guests. 2 independent searches, and one more from their best, made 3,854 trials on the learned NEP89 and PET-MAD-XS, many with annealing, that varied the guests' places and the host's atoms. The learned PET-MAD ranked the best, and another learned potential annealed the lowest again. r²SCAN relaxed 10 candidates, and this is the lowest that ended soundly, as the relaxation's mesh ranked them. No larger repeat was tried, and the search kept the boundary to a layer about 10 Å thick. The host could rebuild, so the added resistance includes any change of the host's own form, and the segregation energy any gain that the clean boundary's search had missed.", "tests": "For three lone O and C atoms at such boundaries in Ru and Cu, finer meshes at the boundary changed the segregation energy by at most 0.025 eV (2.5%). A finer sum over k-points, with 15 Å of each crystal in place of 11, changed the added resistance by at most 3% of itself. Thicker grains weren't tested with a guest. Without one, grains about 1.7 times as thick changed the resistance by 7% in MoSi2, by 4% in Cu and by under 2% in seven other conductors. On 15 ordered grain boundaries in 11 conductors, 25 Å of each crystal in the slab changed the resistance by at most 0.5%. As a second code, SIESTA with TBtrans repeated 21 of our smaller general boundaries and faults in PBEsol, on the same structures and by the same formula. Of those, 9 had guests, and all were drawn at random. Our DFT code's whole resistance differed from SIESTA's by a median 0.9%, and by at most 19%.", "lab_check": "We found no usable measurement of what a known amount of an impurity adds to a boundary's resistance. On elemental metals' clean boundaries this method missed its lab check, as in earlier studies, since real polycrystals resisted up to several times as much. These energies haven't been compared with measurements.", "geometry": {"chosen": "At random, from the boundaries with unlike planes on the two sides that fit a small periodic cell, are turned by over 15° and lie over 10° from a symmetric one, leaving out those near Σ3 to Σ11. It stands for a general boundary, but isn't a draw from a real film's.", "lower grain": {"plane": "(3 -4 0)", "along_x": "[4 3 1]"}, "upper grain": {"plane": "(2 -11 10)", "along_x": "[5 0 -1]"}, "disorientation_deg": 52.2, "that_smallest_equivalent_rotation's_axis_from_the_boundary's_normal_deg": 90, "sigma": 75, "largest_strain_of_either_grain_in_the_plane_percent": 0.0, "r²SCAN_lattice_constants_A": [3.801, 3.801, 3.801]}, "doubts": ["Some of these results are doubtful; see the notes after them."], "guests_per_nm2": 5.54, "segregation_energy_eV": {"r²SCAN": -1.88, "PBEsol": -2.03, "RPBE": -1.81}, "resistance": {"r²SCAN": {"specific_resistance_fOhm_m2": 0.538, "conductance_per_fOhm_m2": 1.033, "perfect_crystal's_ballistic_conductance_per_fOhm_m2": {"lower grain": 2.34, "upper grain": 2.32}, "percent_of_channels_reflected": {"lower grain": 55.8, "upper grain": 55.4}, "percent_that_must_reflect_for_want_of_a_channel_at_the_same_wavevector_of_this_cell": {"lower grain": 3.0, "upper grain": 2.0}, "change_in_the_resistance_on_every_other_k_point_percent": 1.0}, "PBEsol": {"specific_resistance_fOhm_m2": 0.53, "conductance_per_fOhm_m2": 1.039, "perfect_crystal's_ballistic_conductance_per_fOhm_m2": {"lower grain": 2.33, "upper grain": 2.3}, "percent_of_channels_reflected": {"lower grain": 55.3, "upper grain": 54.8}, "percent_that_must_reflect_for_want_of_a_channel_at_the_same_wavevector_of_this_cell": {"lower grain": 3.0, "upper grain": 2.0}, "change_in_the_resistance_on_every_other_k_point_percent": 1.0}, "LAK": {"specific_resistance_fOhm_m2": 0.544, "conductance_per_fOhm_m2": 1.03, "perfect_crystal's_ballistic_conductance_per_fOhm_m2": {"lower grain": 2.35, "upper grain": 2.33}, "percent_of_channels_reflected": {"lower grain": 56.2, "upper grain": 55.8}, "percent_that_must_reflect_for_want_of_a_channel_at_the_same_wavevector_of_this_cell": {"lower grain": 3.0, "upper grain": 2.0}, "change_in_the_resistance_on_every_other_k_point_percent": 0.6}}, "its_range_across_methods_as_percent_of_their_mean": 2.5, "resistivity_that_one_such_boundary_across_a_line_every_10_nm_would_add_uOhm_cm": {"r²SCAN": 5.38, "PBEsol": 5.3, "LAK": 5.44}, "the_clean_boundary": {"r²SCAN_energy_J_m2": 1.53, "specific_resistance_fOhm_m2": {"r²SCAN": 0.414, "PBEsol": 0.423, "LAK": 0.403}}, "added_resistance": {"fOhm_m2": {"r²SCAN": 0.124, "PBEsol": 0.107, "LAK": 0.141}, "as_percent_of_the_clean": {"r²SCAN": 30.1, "PBEsol": 25.2, "LAK": 35.0}, "agreement": "Every method has the resistance rise.", "fOhm_m2_on_every_other_k_point": {"r²SCAN": 0.128, "PBEsol": 0.109, "LAK": 0.144}}, "the_boundary": {"about": "In r²SCAN, against the perfect crystal with as many atoms. An atom is disturbed if its dozen or so nearest neighbours lie, as a root mean square, over 0.27 Å from their places on either side. Those counts, the distances and the holes are of the host's atoms alone. A guest's neighbours reach to 1.25 times its shortest bond to another element, allowing for the atoms' sizes.", "guests": [{"height_over_the_boundary's_plane_A": 0.9, "neighbours_A": [["Rh", 1.98], ["Rh", 2.02], ["Rh", 2.06], ["Rh", 2.06]], "Voronoi_volume_A3": 11.5, "Bader_charge_e": -0.88}, {"height_over_the_boundary's_plane_A": 0.5, "neighbours_A": [["Rh", 2.03], ["Rh", 2.03], ["Rh", 2.08], ["Rh", 2.17]], "Voronoi_volume_A3": 12.7, "Bader_charge_e": -0.88}, {"height_over_the_boundary's_plane_A": -0.5, "neighbours_A": [["Rh", 1.99], ["Rh", 2.0], ["Rh", 2.08], ["Rh", 2.1]], "Voronoi_volume_A3": 12.2, "Bader_charge_e": -0.86}, {"height_over_the_boundary's_plane_A": 0.1, "neighbours_A": [["Rh", 2.01], ["Rh", 2.02], ["Rh", 2.05], ["Rh", 2.26]], "Voronoi_volume_A3": 12.1, "Bader_charge_e": -0.88}, {"height_over_the_boundary's_plane_A": -0.6, "neighbours_A": [["Rh", 2.0], ["Rh", 2.01], ["Rh", 2.04], ["Rh", 2.05]], "Voronoi_volume_A3": 12.3, "Bader_charge_e": -0.88}, {"height_over_the_boundary's_plane_A": 1.5, "neighbours_A": [["Rh", 2.02], ["Rh", 2.07], ["Rh", 2.08], ["Rh", 2.12]], "Voronoi_volume_A3": 12.0, "Bader_charge_e": -0.87}], "the_guest_in_the_bulk": {"sort": "an added atom", "neighbours_A": [["Rh", 1.91], ["Rh", 1.91], ["Rh", 1.91], ["Rh", 1.91]], "Voronoi_volume_A3": 10.2, "Bader_charge_e": -0.87}, "host's_atoms_gained_by_each_repeat": -1, "with_the_guests": {"repeat's_area_A2": 108.3, "excess_volume_A3_per_A2": 0.76, "disturbed_atoms_per_nm2": 36.0, "thickness_of_their_layer_A": 6.8, "change_in_pairs_within_3.24_A_per_nm2": {"Rh–Rh": -32.3}, "shortest_distances_A": {"Rh–Rh": {"here": 2.43, "in_the_bulk": 2.69}}, "roomiest_hole's_distance_to_its_atoms_A": {"here": 2.35, "in_the_bulk": 1.9}}, "clean": {"repeat's_area_A2": 108.3, "excess_volume_A3_per_A2": 0.29, "disturbed_atoms_per_nm2": 36.0, "thickness_of_their_layer_A": 7.5, "change_in_pairs_within_3.24_A_per_nm2": {"Rh–Rh": -22.2}, "shortest_distances_A": {"Rh–Rh": {"here": 2.46, "in_the_bulk": 2.69}}, "roomiest_hole's_distance_to_its_atoms_A": {"here": 2.19, "in_the_bulk": 1.9}}}, "structure": {"repeat_in_the_plane_A": [[9.6897, 0.0, 0.0], [2.2361, 11.1804, 0.0]], "lower_crystal": {"fills_the_heights_below_A": 0.0, "vectors_A": [[0.7454, 3.7268, 0.0], [-8.9443, 3.7268, 0.0], [-2.6088, 0.5218, 0.3801]], "atoms_A": [["Rh", 3.54, 0.261, 0.19]]}, "atoms_between_A": [["Rh", 3.54, 0.266, 0.176], ["Rh", 4.288, 3.989, 0.176], ["Rh", 5.029, 7.711, 0.186], ["Rh", 1.68, 4.504, 0.568], ["Rh", 0.938, 0.788, 0.578], ["Rh", 2.422, 8.231, 0.584], ["Rh", 8.016, 1.308, 0.933], ["Rh", 8.765, 5.032, 0.95], ["Rh", 9.5, 8.758, 0.953], ["Rh", 5.405, 1.835, 1.329], ["Rh", 6.885, 9.28, 1.331], ["Rh", 6.147, 5.542, 1.344], ["Rh", 4.285, 9.803, 1.697], ["Rh", 3.539, 6.061, 1.704], ["Rh", 2.798, 2.356, 1.725], ["Rh", 11.362, 10.329, 2.074], ["Rh", 9.877, 2.872, 2.083], ["Rh", 10.62, 6.593, 2.091], ["Rh", 8.747, 10.849, 2.456], ["Rh", 8.008, 7.113, 2.466], ["Rh", 7.275, 3.394, 2.47], ["Rh", 3.908, 0.204, 2.829], ["Rh", 5.39, 7.622, 2.842], ["Rh", 4.661, 3.917, 2.853], ["Rh", 2.784, 8.148, 3.215], ["Rh", 1.302, 0.719, 3.245], ["Rh", 2.044, 4.434, 3.247], ["Rh", 8.38, 1.241, 3.562], ["Rh", 9.867, 8.692, 3.606], ["Rh", 9.125, 4.954, 3.616], ["Rh", 7.255, 9.203, 3.989], ["Rh", 5.766, 1.772, 4.001], ["Rh", 6.523, 5.462, 4.015], ["Rh", 4.643, 9.734, 4.311], ["Rh", 3.171, 2.297, 4.388], ["Rh", 3.912, 5.965, 4.406], ["Rh", 2.05, 10.255, 4.733], ["Rh", 10.97, 6.519, 4.744], ["Rh", 0.557, 2.803, 4.754], ["Rh", 9.134, 10.803, 5.086], ["Rh", 8.389, 7.043, 5.126], ["Rh", 7.645, 3.297, 5.13], ["Rh", 4.307, 0.153, 5.467], ["Rh", 5.777, 7.529, 5.484], ["Rh", 5.046, 3.88, 5.591], ["Rh", 3.15, 8.076, 5.831], ["Rh", 2.396, 4.384, 5.963], ["Rh", 1.671, 0.568, 5.97], ["Rh", 8.774, 1.127, 6.146], ["Rh", 10.251, 8.655, 6.205], ["Rh", 9.524, 4.918, 6.313], ["Rh", 7.623, 9.125, 6.626], ["Rh", 6.209, 1.664, 6.693], ["Rh", 6.878, 5.417, 6.702], ["Rh", 5.066, 9.602, 6.844], ["Rh", 3.58, 2.247, 6.986], ["Rh", 4.214, 5.968, 7.144], ["Rh", 0.887, 2.602, 7.369], ["Rh", 1.655, 6.498, 7.421], ["Rh", 2.509, 9.993, 7.492], ["O", 9.167, 9.095, 7.889], ["Rh", 8.016, 3.155, 7.98], ["O", 8.487, 5.101, 8.006], ["Rh", 4.656, 0.043, 8.045], ["Rh", 6.15, 7.599, 8.121], ["Rh", 5.328, 3.809, 8.306], ["Rh", 8.495, 0.637, 8.554], ["Rh", 2.517, 4.159, 8.62], ["O", 1.95, 8.121, 8.635], ["Rh", 2.456, 1.214, 8.977], ["O", 4.436, 6.801, 8.981], ["Rh", 9.761, 7.731, 9.243], ["Rh", 5.063, 9.828, 9.26], ["Rh", 6.234, 1.668, 9.409], ["O", 7.738, 7.418, 9.425], ["Rh", 8.904, 10.283, 9.531], ["Rh", 9.732, 5.074, 9.67], ["Rh", 9.981, 2.354, 9.924], ["O", 6.308, 4.601, 10.011], ["Rh", 2.846, 10.835, 10.076], ["Rh", 3.256, 8.183, 10.172], ["Rh", 3.613, 5.595, 10.388], ["Rh", 3.993, 2.855, 10.421], ["Rh", 4.382, 0.201, 10.634], ["Rh", 6.972, 8.751, 10.731], ["Rh", 7.74, 3.42, 10.817], ["Rh", 7.42, 6.114, 10.88], ["Rh", 8.117, 0.783, 11.104], ["Rh", 10.743, 9.277, 11.258], ["Rh", 1.352, 6.63, 11.326], ["Rh", 1.773, 4.004, 11.367], ["Rh", 2.136, 1.331, 11.597], ["Rh", 4.737, 9.824, 11.794], ["Rh", 5.11, 7.194, 11.906], ["Rh", 5.472, 4.515, 11.916], ["Rh", 5.861, 1.853, 12.08], ["Rh", 8.512, 10.386, 12.219], ["Rh", 8.863, 7.717, 12.342], ["Rh", 9.256, 5.06, 12.476], ["Rh", 9.572, 2.425, 12.57], ["Rh", 2.51, 10.944, 12.748], ["Rh", 2.889, 8.262, 12.873], ["Rh", 3.262, 5.613, 12.993], ["Rh", 3.619, 2.962, 13.095], ["Rh", 3.998, 0.306, 13.27], ["Rh", 6.629, 8.826, 13.376], ["Rh", 7.007, 6.164, 13.501], ["Rh", 7.362, 3.517, 13.586], ["Rh", 7.722, 0.854, 13.756], ["Rh", 10.356, 9.373, 13.875], ["Rh", 10.721, 6.703, 14.0], ["Rh", 1.39, 4.049, 14.105], ["Rh", 1.773, 1.406, 14.26], ["Rh", 4.372, 9.926, 14.416], ["Rh", 4.76, 7.249, 14.521], ["Rh", 5.137, 4.588, 14.603], ["Rh", 5.495, 1.949, 14.752], ["Rh", 8.113, 10.467, 14.882], ["Rh", 8.486, 7.802, 14.996], ["Rh", 8.854, 5.132, 15.139], ["Rh", 9.22, 2.493, 15.245], ["Rh", 11.844, 11.025, 15.395]], "upper_crystal": {"fills_the_heights_above_A": 15.451, "vectors_A": [[9.6897, 0.0, 0.0], [2.2361, 11.1804, 0.0], [0.3727, -2.6585, 0.1267]], "atoms_A": [["Rh", 2.521, 8.35, 15.514]]}}, "notes_on_the_results": {"doubts": ["The host has changed its form, which the added resistance includes. With the guests taken out again, r²SCAN relaxes it to 1.56 eV a repeat above the clean form, where it has 0.4 fΩ m² against the clean form's 0.414."]}, "run_times": ["search for the boundary's low forms, on the learned potentials NEP89, PET-MAD-XS and PET-MAD, 3 runs: 3,900 to 4,014 s each on 32 vCPUs (AMD EPYC).", "anneals by molecular dynamics, and relaxations with a learned potential, and not DFT (244 atoms): 682 s on one shared H100.", "r²SCAN relaxation of a form of the boundary, in our DFT code, 10 runs (244 atoms): 19 to 31 s each on one H200.", "r²SCAN single points of the grains' perfect crystals, in our DFT code, 2 runs (1 atoms): 9 to 11 s each on one H200.", "r²SCAN relaxation of the clean boundary, in our DFT code (234 atoms): 13 s on one H200.", "relaxations of the guest in the perfect crystal's holes, on the learned potential PET-MAD (145 atoms): 76 s on 32 vCPUs (AMD EPYC).", "r²SCAN relaxation of the guest in the perfect crystal, in our DFT code, 3 runs (144 to 145 atoms): 12 to 27 s each on one H200.", "r²SCAN single point of the perfect supercell, in our DFT code, 2 runs (144 atoms): 12 to 71 s each on one H200.", "r²SCAN single point of the guest in the perfect crystal, in our DFT code (145 atoms): 108 s on one H200.", "PBEsol relaxation of the bulk, in our DFT code (1 atoms): 6 s on 16 vCPUs (AMD EPYC).", "PBEsol single point of the guest in the perfect crystal, in our DFT code (145 atoms): 65 s on one H200.", "PBEsol single point of the perfect supercell, in our DFT code (144 atoms): 40 s on one H200.", "RPBE relaxation of the bulk, in our DFT code (1 atoms): 6 s on 16 vCPUs (AMD EPYC).", "RPBE single point of the guest in the perfect crystal, in our DFT code (145 atoms): 72 s on one H200.", "RPBE single point of the perfect supercell, in our DFT code (144 atoms): 49 s on one H200.", "r²SCAN single point of the bicrystal with its guests, in our DFT code (244 atoms): 98 s on one H200.", "PBEsol single point of the bicrystal with its guests, in our DFT code (244 atoms): 50 s on one H200.", "PBEsol single points of the grains' perfect crystals, in our DFT code (1 atoms): 9 s on one H200.", "RPBE single point of the bicrystal with its guests, in our DFT code (244 atoms): 63 s on one H200.", "RPBE single points of the grains' perfect crystals, in our DFT code (1 atoms): 26 s on one H200.", "r²SCAN single point of the bicrystal, in our DFT code (234 atoms): 86 s on one H200.", "PBEsol single point of the bicrystal, in our DFT code (234 atoms): 45 s on one H200.", "RPBE single point of the bicrystal, in our DFT code (234 atoms): 47 s on one H200.", "r²SCAN transmission in our DFT code, 3 runs (351 to 357 atoms): 328 to 349 s each on one H200.", "PBEsol transmission in our DFT code, 2 runs (352 to 357 atoms): 301 to 323 s each on one H200.", "LAK transmission in our DFT code, 2 runs (352 to 357 atoms): 380 to 393 s each on one H200.", "r²SCAN relaxation of the boundary with its guests taken out again, in our DFT code (232 atoms): 36 s on one H200."]}